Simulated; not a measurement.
{"formula": "KBiW2O8", "space_group": "C2/c", "property": "Bader charges", "method": {"name": "r²SCAN, with Bader's analysis of the density", "program": "our DFT code", "known_error": "In our tests on over 100 crystals, our DFT code's and VASP's mean charges of an element differed by 0.01 e in the median, and by about 0.3 e at most, in perchlorates, where our DFT code's match a calculation with all the electrons."}, "notes": ["Sites are numbered by element in the order of the structure's list, and are given only where an element's atoms differ by 0.05 e or more.", "A Bader charge is not an oxidation state: in a salt it's usually smaller, and in an alloy it also counts how the atoms share the space.", "Our own script averages the atoms' charges, and gives any maximum of the density on a bond between two like atoms of a non-metal or metalloid to those atoms.", "The values leave out spin–orbit coupling.", "The remaining notes are on the crystal's structure and ground state.", "With spin–orbit coupling a gap in r²SCAN is usually too narrow, so it needn't be nearer the real one than the gap without."], "values": {"mean_charges_e": {"K": 0.89, "Bi": 2.14, "W": 3.07, "O": -1.15}, "charges_of_unlike_sites_e": {"O1": -1.22, "O2": -1.11, "O3": -1.11, "O4": -1.15}, "mean_basin_volumes_Å3": {"K": 19.3, "Bi": 16.5, "W": 9.2, "O": 13.9}}, "structure": {"cell": {"a": 10.845, "b": 10.626, "c": 7.624, "beta": 131.11}, "sites": [["K", "4e", 0, 0.2053, 0.25], ["Bi", "4e", 0, 0.777, 0.25], ["W", "8f", 0.1945, 0.5007, 0.7342], ["O", "8f", 0.0214, 0.3941, 0.9741], ["O", "8f", 0.1301, 0.0817, 0.6863], ["O", "8f", 0.1903, 0.4308, 0.4432], ["O", "8f", 0.2244, 0.1547, 0.1341]], "relaxed_in": "r²SCAN", "starting_structure": "a calculated one from the Materials Project"}, "ground_state": {"method": "r²SCAN", "program": "our DFT code", "energy_above_hull_meV_per_atom": 0, "magnetic_order": "none"}, "notes_on_the_results": {"notes": ["The remaining notes are on the crystal's structure and ground state.", "Without spin–orbit coupling, a wide gap in r²SCAN of an oxide of Bi is typically within about 10% of the measured edge of absorption."]}, "run_times": {"this_property": ["Our DFT code, r²SCAN single point with Bader charges (24 atoms, 5×5×5 k-mesh): 19 s on 16 vCPUs (AMD EPYC)."]}}